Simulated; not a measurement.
{"formula": "FeNi2Rh5", "space_group": "I4/mmm", "property": "magnetic moments under pressure", "method": {"name": "r²SCAN, from cells of slightly less and more volume with the shape and atoms relaxed, at 0 K", "program": "dft", "known_error": "In our tests of r²SCAN on three strongly magnetic metals, the net moment's fall with pressure was within 12% of the measured one in two of them, but three times too small in YFe₂, and in 29 crystals whose d ln m/d ln V was 1 or more, another meta-GGA found no magnetic order in half, and typically differed by a factor of two in the rest."}, "notes": ["The remaining notes are on the crystal's structure and ground state.", "r²SCAN puts the magnetic metals Cr, Fe and Co too low in energy beside many of their compounds, so one that has been made can seem unstable, most of all where that element is among its competing phases.", "r²SCAN can give a metal moments that are too large, or that the real one lacks, and can choose the wrong order."], "structure": {"cell": {"a": 3.747, "c": 14.722}, "sites": [["Fe", "2a", 0, 0, 0], ["Ni", "4e", 0, 0, 0.2507], ["Rh", "2b", 0, 0, 0.5], ["Rh", "8g", 0, 0.5, 0.129]], "relaxed_in": "r²SCAN", "starting_structure": "a calculated one from the Alexandria database"}, "values": {"log_moment_slope_with_log_volume": 1.37, "hydrostatic_bulk_modulus_GPa": 237}, "ground_state": {"method": "r²SCAN", "program": "dft", "energy_above_hull_meV_per_atom": 43, "magnetic_order": "ferromagnetic"}, "notes_on_the_results": {"notes": ["With 2% less and more volume (steps of 0.02 in ln V), and the shape and atoms relaxed, in the same magnetic order, the pressure changes by +4.98 and −4.49 GPa, which is a bulk modulus of 237 GPa. Each 1% of volume changes a by 0.31% and c by 0.38%.", "The integral of the spin density's size, which is 0.99 μB per atom, changes by −2.71% when squeezed and by +2.76% when stretched, so d ln m/d ln V is 1.37. The net moment changes by −0.181 and +0.186 μB per formula unit."]}, "run_times": {"this_property": ["r²SCAN relaxation in a fixed cell, 7 runs (8 atoms, 1,125 k-points, spin-polarised): from 19 s to 31 s (both of those: 3 steps) on 16 vCPUs (Intel Xeon), summing to 2.9 min."]}}